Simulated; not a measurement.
{"formula": "SrS", "space_group": "Fm-3m", "property": "quasiparticle band gap", "method": {"name": "G₀W₀ from r²SCAN, without phonons or spin–orbit coupling, but for the values that name the coupling", "program": "dft", "known_error": "In our tests on 44 semiconductors without heavy atoms, none an oxide, G₀W₀ from r²SCAN missed the measured band gap by 0.15 eV on average, and was more often too wide."}, "notes": ["For the gap with spin–orbit coupling, each band edge is moved as the coupling moves it in r²SCAN.", "Excitons absorb light below this gap: by some tens of meV in a covalent semiconductor, by up to several tenths of an eV in an oxide, and by 1 to 4 eV where molecular ions or separate groups, such as NO₂⁻ or VO₄³⁻, hold them.", "The DFT code gives the quasiparticle levels, and our own scripts extrapolate them in plane waves and k-points and interpolate them onto a denser mesh of k-points."], "values": {"band_gap_eV": 4.38, "gap_type": "indirect", "valence_top_at": "Γ", "conduction_bottom_at": "X", "least_direct_gap_eV": 4.91, "least_direct_gap_at": "X", "numerical_error_eV": 0.06, "quasiparticle_weight_at_valence_top": 0.78, "quasiparticle_weight_at_conduction_bottom": 0.83, "gap_between_the_same_states_in_r²SCAN_eV": 2.9, "gap_between_the_same_states_with_bare_exchange_eV": 9.6, "band_gap_with_spin_orbit_eV": 4.35, "least_direct_gap_with_spin_orbit_eV": 4.87}, "measured": ["The measured band gap is 4.32 eV, at an unstated temperature, taken here to be of the form with space group Fm-3m (quoted by Chaudhry et al., arXiv:1401.2177, 2014).", "A measured gap includes the effects of vibrations and of spin–orbit coupling, which usually narrow it, and an optical one is lower again by the exciton's binding. Where the gap is indirect, a value that isn't said to be direct or indirect may be the lowest direct gap.", "Measured: band gap 4.1 eV.", "Measured: band gap 4.1 eV (298 K).", "Measured: smallest direct gap 4.83 eV (NaCl structure, 2 K, at X)."], "structure": {"cell": {"a": 6.016}, "sites": [["Sr", "4a", 0, 0, 0], ["S", "4b", 0.5, 0.5, 0.5]], "relaxed_in": "r²SCAN+rVV10", "starting_structure": "a measured one from the Crystallography Open Database"}, "ground_state": {"method": "r²SCAN+rVV10", "program": "dft", "energy_above_hull_meV_per_atom": 0, "band_gap_eV": 2.85, "magnetic_order": "none"}, "notes_on_the_results": {"notes": ["G₀W₀ starts from r²SCAN without rVV10, whose gap on this structure is 2.90 eV.", "On 128 k-points, with the screening and the empty bands cut off at 100 eV, G₀W₀'s gap is an unconverged 4.10 eV. Extrapolating the mesh, from 64 and 128 points, changes that by +0.02 eV. Extrapolating the basis, by runs with harder PAW files and cutoffs of up to 600 eV on a coarser mesh, changes it by +0.26 eV. The numerical error is about ±0.06 eV, mostly from the basis."]}, "run_times": {"this_property": ["G₀W₀@r²SCAN quasiparticle energies with their ground state, 6 runs (2 atoms): from 4 s (2×2×2 k-mesh, 132 bands, 100 eV screening cutoff) to 31 s (2×2×2 k-mesh, 1,825 bands, 600 eV screening cutoff) on 4 vCPUs (AMD EPYC), summing to 65 s.", "r²SCAN single point, 2 runs (2 atoms): 4 s (9×9×9 k-mesh) and 6 s (6×6×6 k-mesh) on 4 vCPUs (AMD EPYC).", "r²SCAN single point with band energies, 2 runs (2 atoms, 6×6×6 k-mesh): 4 s (bands at 46 k-points) and 4 s (bands at 6 k-points) on 4 vCPUs (AMD EPYC).", "r²SCAN+SOC single point with band energies (2 atoms, 6×6×6 k-mesh, with a search for the band edges over many further k-points): 5 s on 4 vCPUs (AMD EPYC).", "Together these used 5.9 vCPU-minutes."]}}